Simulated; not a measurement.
{"formula": "Mg3Ag2Ga3", "space_group": "Cmcm", "property": "relaxed structure and formation energy", "method": {"name": "r²SCAN", "program": "dft", "known_error": "On alloys and other crystals with few anions or none in our tests, it missed measured formation enthalpies by 0.05 eV per atom and volumes by 1.5% on average. Its competing phases and elements may have used any of our builds. Put on one zero, their energies agreed within 0.13 meV per atom in nine of ten, but about one magnetic run in fifty ended in another state."}, "notes": ["A learned potential took the relaxation's first steps, and DFT finished it. No distortion of lower symmetry was looked for, except any that an order of spins or orbitals brings, so the crystal may be unstable against one.", "The hull is built from a list of measured and predicted phases of these elements, in the same method. Most of those were relaxed by a learned potential and then loosely by DFT, which in a few left the potential's cell as it was.", "In our tests the cohesive energies of 22 transition metals missed by 0.4 eV per atom on average, and a compound carries its elements' errors in proportion.", "The states at the Fermi level are averaged over about 0.1 eV.", "A label such as Mg1 counts that element's sites, in the structure's order.", "The formation energy is relative to hcp Mg, fcc Ag and α-Ga.", "Our list of phases has no other structure of this formula, so none was compared."], "values": {"formation_energy_eV_per_atom": -0.116, "energy_above_hull_meV_per_atom": 53, "cohesive_energy_eV_per_atom": 2.54, "band_gap_eV": 0.0, "states_at_fermi_level_per_eV_per_atom": 0.33, "unenhanced_sommerfeld_coefficient_mJ_per_K2_per_mol_of_atoms": 0.78, "density_g_per_cm3": 5.47, "volume_Å3_per_atom": 18.9, "magnetic_order": "none", "dimensions_of_bonding": 3, "is_polar": false, "nearest_neighbours_Å": {"Ga–Ga": 2.5, "Ag–Ga": 2.57, "Mg–Ga": 2.81}, "neighbours": {"Mg1": "5 Ga (1 at 2.81, 2 at 2.88 and 2 at 3.09 Å), 4 Ag at 3.01 Å and 2 Mg at 3.22 Å", "Mg2": "7 Ga at 2.92 to 3.30 Å, 4 Ag (1 at 2.94, 2 at 3.01 and 1 at 3.32 Å) and 2 Mg at 3.22 and 3.48 Å", "Ag": "4 Ga (2 at 2.57, 1 at 2.62 and 1 at 2.74 Å) and 6 Mg (1 at 2.94, 4 at 3.01 and 1 at 3.32 Å)", "Ga1": "2 Ag at 2.62 Å and 7 Mg (1 at 2.81, 4 at 2.92 and 2 at 3.09 Å)", "Ga2": "1 Ga at 2.50 Å, 3 Ag (2 at 2.57 and 1 at 2.74 Å) and 6 Mg at 2.88 to 3.30 Å"}, "shortest_distances_of_other_pairs_Å": {"Ag–Ag": 3.7}, "lowest_mixture_of_other_formulas": [{"formula": "Mg2Ga5", "space_group": "I4/mmm", "share_of_atoms": 0.438, "formation_energy_eV_per_atom": -0.137, "structure_is_from": "the Materials Project"}, {"formula": "MgAg", "space_group": "Pm-3m", "share_of_atoms": 0.375, "formation_energy_eV_per_atom": -0.211, "structure_is_from": "the Materials Project"}, {"formula": "MgAgGa", "space_group": "P-62m", "share_of_atoms": 0.188, "formation_energy_eV_per_atom": -0.156, "structure_is_by_analogy": true}], "energy_above_that_mixture_meV_per_atom": 53}, "structure": {"cell": {"a": 4.357, "b": 10.018, "c": 13.858}, "sites": [["Mg", "4c", 0, 0.164, 0.25], ["Mg", "8f", 0, 0.4232, 0.1127], ["Ag", "8f", 0, 0.2838, 0.605], ["Ga", "4c", 0, 0.8832, 0.25], ["Ga", "8f", 0, 0.1073, 0.0464]], "relaxed_in": "r²SCAN", "before_relaxation": {"source": "a calculated one from the Alexandria database", "space_group": "Cmcm", "cell": {"a": 4.385, "b": 10.013, "c": 14.191}, "sites": [["Mg", "4c", 0, 0.171, 0.25], ["Mg", "8f", 0, 0.4251, 0.1116], ["Ag", "8f", 0, 0.2811, 0.6094], ["Ga", "4c", 0, 0.8948, 0.25], ["Ga", "8f", 0, 0.1092, 0.0455]]}}, "notes_on_the_results": {"notes": ["No moments survive from a start with parallel spins."]}, "run_times": {"relaxation_and_ground_state": ["The learned potential PET-MAD, first guess at the structure, which DFT may not use (16 atoms): 16 s on 4 vCPUs (Intel Xeon).", "r²SCAN single point, 2 runs (16 atoms): 9 s (120 k-points, light settings) and 15 s (40 k-points, spin-polarised) on 4 vCPUs (AMD EPYC).", "r²SCAN single point, 2 runs (16 atoms): 15 s (324 k-points) and 15 s (120 k-points, spin-polarised, light settings) on 16 vCPUs (Intel Xeon).", "r²SCAN relaxation, 2 runs (16 atoms): 16 s (180 k-points, 7 steps) and 31 s (324 k-points, 6 steps) on 16 vCPUs (Intel Xeon).", "r²SCAN single point with band energies (16 atoms, 160 k-points, bands at 147 k-points): 16 s on 16 vCPUs (Intel Xeon).", "Together these used 27 vCPU-minutes."]}}